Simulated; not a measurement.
{"formula": "ZnF2", "space_group": "P4_2/mnm", "property": "band gap under pressure", "method": {"name": "r²SCAN, from cells of slightly less and more volume with the shape and atoms relaxed, at 0 K", "program": "dft", "known_error": "In our tests of r²SCAN on nine mostly stiff crystals without moments, the gap's dE/d ln V was on average 1.0 eV from the measured one and its dE/dP 7 meV per GPa, though a soft crystal's error per GPa can be many times that."}, "notes": ["The remaining notes are on the crystal's structure and ground state.", "The gap of a halide in r²SCAN is typically 25 to 35% too narrow, by our tests."], "caution": "Some of these results are doubtful; see the notes after them.", "structure": {"cell": {"a": 4.704, "c": 3.126}, "sites": [["Zn", "2a", 0, 0, 0], ["F", "4f", 0.3032, 0.3032, 0]], "relaxed_in": "r²SCAN", "starting_structure": "a measured one from the Crystallography Open Database"}, "values": {"gap_slope_with_pressure_meV_per_GPa": 5.0, "gap_slope_with_log_volume_eV": -0.58, "least_direct_gap_slope_with_log_volume_eV": -0.58, "hydrostatic_bulk_modulus_GPa": 116}, "measured": ["Measured: bulk modulus 105 GPa.", "Measured: bulk modulus 109.57 GPa (rutile, 298 K, isothermal, Hill average of single-crystal constants, ultrasonic pulse).", "Measured: bulk modulus 105.2 GPa (adiabatic)."], "ground_state": {"method": "r²SCAN", "program": "dft", "energy_above_hull_meV_per_atom": 0, "band_gap_eV": 4.28, "magnetic_order": "none"}, "notes_on_the_results": {"notes": ["With 2% less and more volume (steps of 0.02 in ln V), and the shape and atoms relaxed, the pressure changes by +2.43 and −2.20 GPa, which is a bulk modulus of 116 GPa. Each 1% of volume changes a by 0.42% and c by 0.16%.", "The r²SCAN gap changes by +13 meV when squeezed and by −10 meV when stretched, so dE/d ln V is −0.58 eV and dE/dP is 5.0 meV per GPa.", "The gap stays direct, so the least direct gap has nearly the same slope.", "A slope of under 1 eV in the volume is within the method's error, so even its sign is unsure."]}, "run_times": {"this_property": ["r²SCAN relaxation in a fixed cell, 5 runs (6 atoms, 512 k-points): from 4 s (1 step) to 31 s (3 steps) on 4 vCPUs, summing to 57 s.", "r²SCAN single point with band energies, 3 runs (6 atoms, 128 k-points, bands at 54 k-points): 2 s each on 4 vCPUs (AMD EPYC), summing to 6 s.", "Together these used 4.2 vCPU-minutes."]}}